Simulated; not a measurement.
{"formula": "BaAsSe2", "space_group": "C2", "property": "Bader charges", "method": {"name": "r²SCAN+rVV10, with Bader's analysis of the density", "program": "our DFT code", "known_error": "In our tests on over 100 crystals, our DFT code's and VASP's mean charges of an element differed by 0.01 e in the median, and by about 0.3 e at most, in perchlorates, where our DFT code's match a calculation with all the electrons."}, "notes": ["Sites are numbered by element in the order of the structure's list, and are given only where an element's atoms differ by 0.05 e or more.", "A Bader charge is not an oxidation state: in a salt it's usually smaller, and in an alloy it also counts how the atoms share the space.", "Our own script averages the atoms' charges, and gives any maximum of the density on a bond between two like atoms of a non-metal or metalloid to those atoms.", "The remaining notes are on the crystal's structure and ground state.", "The gap in r²SCAN+rVV10 is typically 20 to 30% too narrow, by our tests."], "values": {"mean_charges_e": {"Ba": 1.48, "As": 0.22, "Se": -0.85}, "charges_of_unlike_sites_e": {"Se1": -0.82, "Se2": -0.88}, "mean_basin_volumes_Å3": {"Ba": 28.7, "As": 26.1, "Se": 34.4}}, "structure": {"cell": {"a": 12.463, "b": 6.481, "c": 6.125, "beta": 91.24}, "sites": [["Ba", "4c", 0.1818, 0, 0.2499], ["As", "4c", 0.0172, 0.5357, 0.6987], ["Se", "4c", 0.0799, 0.879, 0.7483], ["Se", "4c", 0.1743, 0.5029, 0.2437]], "relaxed_in": "r²SCAN+rVV10", "starting_structure": "a calculated one from the Alexandria database"}, "ground_state": {"method": "r²SCAN+rVV10", "program": "our DFT code", "energy_above_hull_meV_per_atom": 77, "magnetic_order": "none"}, "run_times": {"this_property": ["Our DFT code, r²SCAN+rVV10 single point with Bader charges (8 atoms, 144 k-points): 32 s on 4 vCPUs (AMD EPYC)."]}}